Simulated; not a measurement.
{"formula": "NaSmP2S6", "space_group": "P2_1/c", "property": "relaxed structure and ground state", "method": {"name": "OFR2", "program": "VASP 6.6.1", "in_general": "The crystal is relaxed with density functional theory in VASP, a plane-wave PAW code, using OFR2, a meta-GGA functional that takes the density's Laplacian in place of the orbitals' kinetic energy, with spin. DFT starts from a learned potential's guess (PET-MAD or PET-OMat) where that lies near the starting structure, and from the starting structure too where the guess goes far. A few collinear magnetic orders are tried wherever a moment survives, and the relaxation keeps the starting symmetry unless such an order lowers it. All this is at 0 K, for perfectly ordered crystals, without zero-point energy, spin–orbit coupling, a Hubbard U or long-range dispersion forces. VASP gives the energies, forces and stresses, and our own optimiser moves the atoms and the cell, with the stress corrected for the finite cutoff. In our tests 14 of 17 magnets with up to four atoms gave a result, for 4 to 38 core-hours each, and most larger ones hadn't after three hours on 16 CPUs. Its stress missed its energy's slope by enough to move the volumes of elemental H, Mn and Fe by 4 to 5%, and its forces on Zr were noisy by up to 0.08 eV/Å. Two elements that it doesn't take here converged in it to energies that seem too low by over 0.1 eV per atom, and a compound could do the same.", "caveats": ["Sm's empty 4f level may really lie below the conduction band, and narrow the gap.", "Holding 4f in the core can leave false steps in formation energy against La and Lu, which keep it in the valence. We haven't measured them in OFR2. A frozen 4f shell overstates the lanthanides' contraction. In our r²SCAN tests against measured cells, insulators' volumes were typically 2% too large with Pr or Nd and 1 to 2% too small with Dy to Tm, against 0.5% too large with Y, La or Lu.", "In our tests this functional took one or more elements, which it isn't run on, to energies that seem too low by over 0.1 eV per atom. A compound could do the same.", "Our PAW files hold the 4f electrons of Sm in the core, as those of a trivalent ion, so its 4f moments and levels are left out unless a method treats that shell by name."]}, "notes": ["Sm is calculated as trivalent, with its 4f electrons held in the core, so their moment and levels are left out."], "structure": {"cell": {"a": 11.589, "b": 7.299, "c": 10.999, "beta": 111.81}, "sites": [["Na", "4e", 0.1443, 0.1107, 0.3746], ["Sm", "4e", 0.3461, 0.6106, 0.5883], ["P", "4e", 0.1911, 0.6156, 0.2438], ["P", "4e", 0.3243, 0.1035, 0.7474], ["S", "4e", 0.0859, 0.5044, 0.3334], ["S", "4e", 0.1184, 0.7005, 0.0558], ["S", "4e", 0.2157, 0.2024, 0.1279], ["S", "4e", 0.3058, 0.6831, 0.8514], ["S", "4e", 0.4077, 0.1886, 0.9369], ["S", "4e", 0.4509, 0.5227, 0.1852]], "relaxed_in": "OFR2", "starting_structure": "a measured one from the Crystallography Open Database", "before_relaxation": {"space_group": "P2_1/c", "cell": {"a": 11.579, "b": 7.299, "c": 11.072, "beta": 111.3}, "sites": [["Na", "4e", 0.1397, 0.109, 0.3791], ["Sm", "4e", 0.3461, 0.6099, 0.5906], ["P", "4e", 0.1927, 0.6145, 0.2493], ["P", "4e", 0.3232, 0.1036, 0.7495], ["S", "4e", 0.0879, 0.5068, 0.3385], ["S", "4e", 0.1191, 0.7004, 0.0651], ["S", "4e", 0.216, 0.2029, 0.1333], ["S", "4e", 0.307, 0.6853, 0.8547], ["S", "4e", 0.407, 0.1877, 0.9356], ["S", "4e", 0.4491, 0.5197, 0.1857]]}}, "values": {"volume_Å3_per_atom": 21.59, "density_g_per_cm3": 3.29, "formation_energy_eV_per_atom": -0.996, "band_gap_eV": 2.85, "least_direct_gap_eV": 2.93, "magnetic_order_without_4f_moments": "none"}, "measured": ["Measured at an unlisted temperature: a = 11.579 Å, b = 7.299 Å, c = 11.072 Å and β = 111.30° (Goh et al., Journal of Solid State Chemistry 160, 195, 2001; COD 1526110). The relaxed volume is 0.9% smaller. In the measured cell, the relaxed fractional coordinates put every atom within 0.10 Å of its measured place."], "notes_on_the_results": {"notes": ["Relaxed NaSmP₂S₆: space group P2_1/c, 40 atoms in the primitive cell, 21.59 Å³ per atom, 3.29 g/cm³", "Neighbours: Na has 8 S at 2.90 to 3.47 Å [1 more S at 4.03 Å]. Sm has 9 S at 2.86 to 3.36 Å. P1 and P2 have 3 S at 2.00 to 2.05 Å and 1 P at 2.21 Å. S1 has 1 P at 2.00 Å, 2 Na at 2.90 and 2.95 Å and 1 Sm at 3.36 Å. S2 and S3 have 1 P at 2.02 Å, 1 Sm at 2.86 to 2.88 Å and 2 Na at 2.93 to 3.47 Å. S4 and S5 have 1 P at 2.04 Å, 2 Sm at 2.89 to 3.14 Å and 1 Na at 2.92 to 3.22 Å. S6 has 1 P at 2.05 Å and 2 Sm at 2.89 and 2.97 Å. The shortest Sm–P distance is 3.53 Å and Na–P 3.58 Å.", "Formation energy: −0.996 eV per atom, from bcc Na (space group Im-3m), rhombohedral Sm (space group R-3m), black P (space group Cmce; measured enthalpies usually start from red P or else from white P, which lies higher) and orthorhombic S₈ (space group Fddd).", "Holding 4f in the core can leave false steps in formation energy against La and Lu, which keep it in the valence. We haven't measured them in OFR2. A frozen 4f shell overstates the lanthanides' contraction. In our r²SCAN tests against measured cells, insulators' volumes were typically 2% too large with Pr or Nd and 1 to 2% too small with Dy to Tm, against 0.5% too large with Y, La or Lu. Sm's empty 4f level may really lie below the conduction band, and narrow the gap.", "Magnetism: no moments survive from a start with parallel spins. Sm's 4f moment is left out, since its 4f electrons are held in the core.", "Band gap (OFR2): 2.85 eV, indirect, from a point near k = (0.37, 0.25, −0.38) to a point near k = (0.04, 0, −0.4). At their nearest, the two edges' k-points lie 0.29 Å⁻¹ apart. The least direct gap is 2.93 eV, at Γ. Here k is in the reciprocal axes of the conventional cell."]}, "run_times": {"this_calculation": ["The learned potential PET-OMat, first guess at the structure, which DFT may not use (40 atoms): 16 s on 4 vCPUs (AMD EPYC).", "VASP, OFR2 single point, 2 runs (40 atoms): 7.1 min (9 k-points, spin-polarised, light settings) and 15 min (24 k-points) on 16 vCPUs (AMD EPYC).", "The learned potential PET-OMat, finite-difference Hessian to precondition DFT's relaxation (40 atoms): 16 s on 4 vCPUs (AMD EPYC).", "VASP, OFR2 relaxation (40 atoms, 9 k-points, 4 steps): 21 min on 16 vCPUs (Intel Xeon).", "VASP, OFR2 single point with band energies (40 atoms, 18 k-points, bands at 102 k-points): 45 min on 32 vCPUs (AMD EPYC).", "Together these used 35 vCPU-hours."]}}